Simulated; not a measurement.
{"formula": "Sr6IrBi2", "space_group": "P-62m", "property": "Bader charges", "method": {"name": "r²SCAN+rVV10, with Bader's analysis of the density", "program": "our DFT code", "known_error": "In our tests on over 100 crystals, our DFT code's and VASP's mean charges of an element differed by 0.01 e in the median, and by about 0.3 e at most, in perchlorates, where our DFT code's match a calculation with all the electrons."}, "notes": ["Sites are numbered by element in the order of the structure's list, and are given only where an element's atoms differ by 0.05 e or more.", "A Bader charge is not an oxidation state: in a salt it's usually smaller, and in an alloy it also counts how the atoms share the space.", "Our own script averages the atoms' charges, and gives any maximum of the density on a bond between two like atoms of a non-metal or metalloid to those atoms.", "Electrons between the atoms, as in an electride, count as an atom's unless the density has a maximum there.", "The values leave out spin–orbit coupling.", "The remaining notes are on the crystal's structure and ground state.", "r²SCAN+rVV10 can give a metal moments that are too large, or that the real one lacks, and can choose the wrong order."], "caution": "The crystal's structure or ground state is in some doubt; see the notes after the results.", "structure": {"cell": {"a": 8.756, "c": 4.783}, "sites": [["Sr", "3f", 0.3982, 0, 0], ["Sr", "3g", 0.7609, 0, 0.5], ["Ir", "1a", 0, 0, 0], ["Bi", "2d", "1/3", "2/3", 0.5]], "relaxed_in": "r²SCAN+rVV10", "starting_structure": "a calculated one from the Alexandria database"}, "values": {"mean_charges_e": {"Sr": 1.22, "Ir": -3.14, "Bi": -2.1}, "charges_of_unlike_sites_e": {"Sr1": 1.29, "Sr2": 1.16}, "mean_basin_volumes_Å3": {"Sr": 23.5, "Ir": 58.3, "Bi": 59.1}}, "ground_state": {"method": "r²SCAN+rVV10", "program": "our DFT code", "energy_above_hull_meV_per_atom": 66, "magnetic_order": "antiferromagnetic"}, "notes_on_the_results": {"notes": ["The remaining notes are on the crystal's structure and ground state.", "The ground state leaves out spin–orbit coupling, which is strong on Ir, and can change or remove the moments, and with them the order and any gap."]}, "run_times": {"this_property": ["Our DFT code, r²SCAN+rVV10 single point with Bader charges, 2 runs (18 atoms, 6×6×6 k-mesh, spin-polarised): 2.1 to 2.2 min each on 16 vCPUs (Intel Xeon)."]}}